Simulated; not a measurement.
{"formula": "CaPd2In2", "space_group": "P2_1/m", "property": "Bader charges", "method": {"name": "r²SCAN, with Bader's analysis of the density", "program": "our DFT code", "known_error": "In our tests on over 100 crystals, our DFT code's and VASP's mean charges of an element differed by 0.01 e in the median, and by about 0.3 e at most, in perchlorates, where our DFT code's match a calculation with all the electrons."}, "notes": ["Sites are numbered by element in the order of the structure's list, and are given only where an element's atoms differ by 0.05 e or more.", "A Bader charge is not an oxidation state: in a salt it's usually smaller, and in an alloy it also counts how the atoms share the space.", "Our own script averages the atoms' charges, and gives any maximum of the density on a bond between two like atoms of a non-metal or metalloid to those atoms.", "Electrons between the atoms, as in an electride, count as an atom's unless the density has a maximum there."], "values": {"mean_charges_e": {"Ca": 1.41, "Pd": -0.93, "In": 0.23}, "charges_of_unlike_sites_e": {"Pd1": -0.97, "Pd2": -0.9}, "mean_basin_volumes_Å3": {"Ca": 14.1, "Pd": 24.1, "In": 23.1}}, "structure": {"cell": {"a": 5.218, "b": 4.721, "c": 9.043, "beta": 103.09}, "sites": [["Ca", "2e", 0.1889, 0.25, 0.2656], ["Pd", "2e", 0.1203, 0.25, 0.9111], ["Pd", "2e", 0.6892, 0.25, 0.5216], ["In", "2e", 0.2355, 0.25, 0.6304], ["In", "2e", 0.6473, 0.25, 0.9641]], "relaxed_in": "r²SCAN", "starting_structure": "a calculated one from the Alexandria database"}, "ground_state": {"method": "r²SCAN", "program": "our DFT code", "energy_above_hull_meV_per_atom": 45, "magnetic_order": "none"}, "run_times": {"this_property": ["Our DFT code, r²SCAN single point with Bader charges (10 atoms, 432 k-points): 21 s on 16 vCPUs (AMD EPYC)."]}}